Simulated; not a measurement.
{"material": "amorphous Sc₀.₈Si₀.₂O₁.₆ on Ge", "family": "amorphous insulators on silicon, germanium and other cubic channels", "design": {"channel": "Ge", "host": "Sc", "guest": "Si", "share": 0.2, "nitrogen": 0}, "what": "one cell of amorphous Sc₀.₈Si₀.₂O₁.₆", "formula": "Sc32O64Si8", "method": "Quenched from the melt with the learned potential PET-MAD, which also gave the vibrations, and relaxed with its cell in r²SCAN (our DFT code). The gap with vibrations is from one snapshot, so its difference from the gap at rest is noisy. A gap is at Γ. It passes over one filled level for every 20 anions, and up to as many empty ones that are spread over fewer than ten atoms. Our DFT code is version 0.2.0, and VASP is version 6.6.1, in our patched build r10. PET-MAD gives forces in two ways, as the gradient of its energy and by a quicker direct prediction, which needn't agree with it. This cell was quenched with the gradient, and the glasses in the method's own check against measurements with the direct forces. The optical permittivity is from r²SCAN in VASP.", "check_against_measurements": {"summary": "This method failed its check, against internal photoemission from one group on 12 channels and photoemission from seven groups on silicon. Between channels, a change in the insulator's conduction edge over the channel's valence edge was 0.68 eV off (root mean square), where 0.5 was allowed and predicting no change gives 0.70. A change of insulator was 0.69 eV off for electrons, against 0.64, and 0.87 for holes, against 0.92. Without silica, both were about twice as far off as predicting no change. Against internal photoemission, the conduction edges of insulators other than silica lay 0.5 eV too low on silicon, on average, and 0.5 eV too high on germanium. Barriers for holes were 0.7 eV too high on average, and Al₂O₃'s and HfO₂'s on silicon 0.9 to 2.3 eV too high. Nine of the alloy channels weren't compared, SiGe among them. The channel's gap, which the barrier for electrons subtracts, is unchecked, as are the density, the permittivity and the bonds.", "properties": {}}, "caveats": ["By our own rule, a cell is partly crystallised if its cations' strongest Bragg peak is over half a perfect crystal's. Glassy ones have 0.15 to 0.4 of it, and some lie between.", "The hybrid's gaps of these glasses can miss those of real films by about 2 eV either way. Silica's is 9.9 eV against a measured 8.9 (Afanas'ev and Stesmans, 2000)."], "quench_ps": 13.8, "partly_crystallised": false, "density_g_cm3": 3.37, "optical_permittivity_zz": 3.663, "gap_ev": {"r2scan": 4.673, "hse06": 5.837, "dielectric_dependent_pbe0": 6.813, "dielectric_dependent_pbe0_with_vibrations": 6.534}, "cations": {"Sc": {"anions_around": 5.719, "median_bond_angstrom": 2.09}, "Si": {"anions_around": 4.0, "median_bond_angstrom": 1.635}}, "largest_force_left_ev_angstrom": 0.033, "structure_from_learned_potential": {"lattice_angstrom": [[10.949, 0.0, 0.0], [0.0, 10.949, 0.0], [0.0, 0.0, 10.949]], "sites_fractional": [["Sc", 0.3413, 0.6051, 0.5287], ["Sc", 0.3516, 0.3335, 0.436], ["O", 0.563, 0.8663, 0.1668], ["Si", 0.8549, 0.9748, 0.0953], ["O", 0.2821, 0.5046, 0.3707], ["O", 0.7143, 0.7259, 0.3287], ["O", 0.9717, 0.2778, 0.0343], ["Sc", 0.0747, 0.789, 0.5098], ["O", 0.081, 0.0348, 0.7659], ["Si", 0.5113, 0.2381, 0.2576], ["Sc", 0.7424, 0.0526, 0.8809], ["O", 0.9963, 0.9965, 0.0429], ["Si", 0.1708, 0.4106, 0.7396], ["Sc", 0.7837, 0.8892, 0.3973], ["Sc", 0.0289, 0.6564, 0.8346], ["Sc", 0.4105, 0.5917, 0.8595], ["O", 0.9183, 0.2597, 0.2718], ["O", 0.1614, 0.633, 0.529], ["O", 0.8983, 0.6672, 0.5023], ["O", 0.9232, 0.5432, 0.9622], ["O", 0.4185, 0.9265, 0.3325], ["Sc", 0.5951, 0.4673, 0.0768], ["Sc", 0.882, 0.2703, 0.4465], ["O", 0.4107, 0.7415, 0.9796], ["Sc", 0.6144, 0.1446, 0.56], ["O", 0.0298, 0.1557, 0.51], ["O", 0.3157, 0.9778, 0.8647], ["Sc", 0.3558, 0.9737, 0.4948], ["Si", 0.5349, 0.9793, 0.2596], ["O", 0.187, 0.4094, 0.1149], ["O", 0.0964, 0.8011, 0.318], ["O", 0.8237, 0.9594, 0.7528], ["O", 0.512, 0.5749, 0.2098], ["O", 0.7798, 0.1021, 0.0717], ["Sc", 0.111, 0.4733, 0.4557], ["O", 0.2811, 0.1451, 0.4803], ["Sc", 0.4658, 0.0659, 0.7989], ["Sc", 0.0533, 0.1333, 0.9159], ["O", 0.0434, 0.4935, 0.7465], ["O", 0.648, 0.0076, 0.3499], ["O", 0.7885, 0.487, 0.1715], ["O", 0.893, 0.1826, 0.8213], ["Sc", 0.6413, 0.3273, 0.8066], ["Sc", 0.1864, 0.892, 0.76], ["O", 0.6507, 0.5775, 0.6245], ["O", 0.7398, 0.4451, 0.4564], ["O", 0.5596, 0.4852, 0.8575], ["Sc", 0.3424, 0.0596, 0.0272], ["O", 0.8864, 0.9393, 0.2357], ["O", 0.789, 0.4246, 0.7545], ["O", 0.1758, 0.7516, 0.9147], ["O", 0.732, 0.3489, 0.9702], ["O", 0.2684, 0.4753, 0.8331], ["Sc", 0.9332, 0.0734, 0.6556], ["O", 0.9293, 0.9171, 0.5221], ["Sc", 0.8261, 0.5826, 0.3455], ["Sc", 0.081, 0.6507, 0.2198], ["O", 0.2319, 0.3983, 0.6043], ["O", 0.5994, 0.3285, 0.6196], ["O", 0.3952, 0.6611, 0.6954], ["Sc", 0.9169, 0.3641, 0.8772], ["O", 0.5651, 0.9837, 0.9247], ["O", 0.1983, 0.1682, 0.0468], ["Sc", 0.8462, 0.8125, 0.6541], ["O", 0.2439, 0.6613, 0.1306], ["O", 0.4087, 0.2012, 0.9176], ["O", 0.2482, 0.9008, 0.0982], ["O", 0.1581, 0.3054, 0.3702], ["O", 0.4818, 0.0164, 0.6163], ["Sc", 0.6027, 0.8191, 0.9863], ["Sc", 0.5575, 0.7477, 0.629], ["Sc", 0.0858, 0.944, 0.2055], ["Si", 0.6144, 0.4553, 0.5428], ["O", 0.4154, 0.4512, 0.0294], ["O", 0.6937, 0.8416, 0.5566], ["O", 0.7038, 0.6332, 0.0154], ["O", 0.0048, 0.5263, 0.3168], ["O", 0.2221, 0.8892, 0.5756], ["O", 0.1327, 0.2935, 0.8263], ["O", 0.8589, 0.6595, 0.7574], ["O", 0.0437, 0.7834, 0.706], ["O", 0.6069, 0.7445, 0.8114], ["Sc", 0.0914, 0.2712, 0.1796], ["Sc", 0.5357, 0.726, 0.3014], ["Sc", 0.8039, 0.2773, 0.1295], ["Si", 0.8373, 0.5903, 0.0747], ["O", 0.9174, 0.6881, 0.1494], ["O", 0.7803, 0.8861, 0.0026], ["O", 0.4872, 0.1039, 0.186], ["O", 0.4797, 0.4712, 0.4849], ["O", 0.7901, 0.1485, 0.5431], ["O", 0.631, 0.1491, 0.7627], ["Sc", 0.7056, 0.5933, 0.827], ["Sc", 0.2826, 0.3338, 0.9679], ["O", 0.9667, 0.3973, 0.5384], ["O", 0.5208, 0.219, 0.4057], ["Sc", 0.3359, 0.498, 0.1908], ["Si", 0.2725, 0.7693, 0.0298], ["Sc", 0.8701, 0.5248, 0.6189], ["Si", 0.1458, 0.1656, 0.4221], ["O", 0.1315, 0.0916, 0.2931], ["O", 0.3865, 0.3164, 0.2507], ["O", 0.4575, 0.7315, 0.4696], ["O", 0.6207, 0.308, 0.1903]]}, "structure_after_r2scan": {"lattice_angstrom": [[11.013, 0.007, 0.046], [0.007, 11.097, -0.195], [0.046, -0.195, 10.838]], "sites_fractional": [["Sc", 0.345, 0.604, 0.5258], ["Sc", 0.3499, 0.332, 0.435], ["O", 0.5654, 0.8656, 0.1709], ["Si", 0.8535, 0.9773, 0.0944], ["O", 0.2843, 0.4983, 0.3718], ["O", 0.7174, 0.7261, 0.3314], ["O", 0.9709, 0.2846, 0.0334], ["Sc", 0.0757, 0.788, 0.5093], ["O", 0.0792, 0.0372, 0.7655], ["Si", 0.5098, 0.236, 0.254], ["Sc", 0.7377, 0.0561, 0.8811], ["O", 0.9946, 0.9962, 0.042], ["Si", 0.1737, 0.412, 0.7397], ["Sc", 0.7811, 0.8913, 0.4012], ["Sc", 0.0264, 0.661, 0.8343], ["Sc", 0.4168, 0.5868, 0.8593], ["O", 0.9165, 0.2632, 0.2719], ["O", 0.1657, 0.6361, 0.5258], ["O", 0.9016, 0.6668, 0.5031], ["O", 0.919, 0.548, 0.9605], ["O", 0.4145, 0.9256, 0.3369], ["Sc", 0.5949, 0.4621, 0.074], ["Sc", 0.8798, 0.2702, 0.448], ["O", 0.4104, 0.7406, 0.9802], ["Sc", 0.6128, 0.1427, 0.5527], ["O", 0.0274, 0.1604, 0.5095], ["O", 0.3161, 0.9755, 0.8653], ["Sc", 0.348, 0.9818, 0.4979], ["Si", 0.5309, 0.9778, 0.2657], ["O", 0.1874, 0.4118, 0.1153], ["O", 0.0921, 0.8011, 0.3165], ["O", 0.8259, 0.9641, 0.7549], ["O", 0.5128, 0.5716, 0.2107], ["O", 0.7832, 0.1049, 0.0708], ["Sc", 0.1111, 0.4756, 0.4558], ["O", 0.2761, 0.1494, 0.4784], ["Sc", 0.4653, 0.0673, 0.8016], ["Sc", 0.0459, 0.1354, 0.9176], ["O", 0.0517, 0.4994, 0.7487], ["O", 0.6401, 0.0068, 0.3622], ["O", 0.7887, 0.4871, 0.1709], ["O", 0.8911, 0.1881, 0.8179], ["Sc", 0.6546, 0.3273, 0.801], ["Sc", 0.1831, 0.8947, 0.7626], ["O", 0.6561, 0.5712, 0.624], ["O", 0.7417, 0.4445, 0.4492], ["O", 0.5665, 0.4818, 0.8586], ["Sc", 0.3326, 0.0598, 0.0306], ["O", 0.8815, 0.9431, 0.236], ["O", 0.7987, 0.4276, 0.7547], ["O", 0.1751, 0.7488, 0.9171], ["O", 0.7334, 0.3498, 0.9695], ["O", 0.2781, 0.4673, 0.8318], ["Sc", 0.9315, 0.075, 0.6528], ["O", 0.9284, 0.9153, 0.5232], ["Sc", 0.8303, 0.5845, 0.3434], ["Sc", 0.0813, 0.6485, 0.2164], ["O", 0.2307, 0.398, 0.6011], ["O", 0.6117, 0.3267, 0.6137], ["O", 0.4017, 0.6531, 0.6954], ["Sc", 0.9271, 0.3678, 0.8733], ["O", 0.5674, 0.9809, 0.9194], ["O", 0.1903, 0.1711, 0.0446], ["Sc", 0.8477, 0.814, 0.6572], ["O", 0.2474, 0.6616, 0.1325], ["O", 0.4031, 0.1949, 0.9262], ["O", 0.2448, 0.8994, 0.1002], ["O", 0.156, 0.3056, 0.3684], ["O", 0.4744, 0.0307, 0.6144], ["Sc", 0.6027, 0.8217, 0.9854], ["Sc", 0.563, 0.7366, 0.6297], ["Sc", 0.0799, 0.9417, 0.2064], ["Si", 0.6173, 0.4506, 0.538], ["O", 0.4169, 0.4455, 0.0285], ["O", 0.6942, 0.8389, 0.5623], ["O", 0.7019, 0.634, 0.0217], ["O", 0.0098, 0.5267, 0.314], ["O", 0.2215, 0.8893, 0.5783], ["O", 0.1274, 0.2997, 0.8249], ["O", 0.8582, 0.6625, 0.7564], ["O", 0.0422, 0.7854, 0.7079], ["O", 0.608, 0.7361, 0.8143], ["Sc", 0.0896, 0.277, 0.1795], ["Sc", 0.5408, 0.7245, 0.2993], ["Sc", 0.8041, 0.2817, 0.1282], ["Si", 0.8338, 0.5914, 0.0778], ["O", 0.9136, 0.6858, 0.1589], ["O", 0.7784, 0.8874, 0.0023], ["O", 0.4872, 0.0978, 0.1886], ["O", 0.4807, 0.4651, 0.488], ["O", 0.7895, 0.144, 0.5391], ["O", 0.6289, 0.1509, 0.7637], ["Sc", 0.7112, 0.5915, 0.8326], ["Sc", 0.2819, 0.3317, 0.967], ["O", 0.9658, 0.4016, 0.5359], ["O", 0.5183, 0.2214, 0.4035], ["Sc", 0.3382, 0.4972, 0.1915], ["Si", 0.2727, 0.7672, 0.032], ["Sc", 0.8651, 0.5276, 0.6147], ["Si", 0.1426, 0.1693, 0.4197], ["O", 0.1282, 0.0915, 0.2903], ["O", 0.3848, 0.312, 0.2456], ["O", 0.4649, 0.7235, 0.4686], ["O", 0.6184, 0.3043, 0.186]]}, "run_times": ["r²SCAN and HSE06 on the channel's crystal in our DFT code (8 atoms): 44 s on 16 vCPUs (Intel Xeon).", "melt and quench of the insulator on the channel with PET-MAD, 10 runs (234 atoms): 721 to 1,499 s each on 16 vCPUs (AMD EPYC, Intel Xeon).", "r²SCAN relaxation of the stack in our DFT code, 10 runs (234 atoms): 256 to 533 s each on 16 vCPUs (AMD EPYC, Intel Xeon).", "melt, quench and vibrations of the glass with PET-MAD, on its energy's gradient, 6 runs (104 atoms): 3,682 to 3,884 s each on 4 vCPUs (AMD EPYC).", "r²SCAN relaxation of the glass in our DFT code, 6 runs (104 atoms): 75 to 709 s each on 16 vCPUs (AMD EPYC, Intel Xeon).", "levels of the glass in our DFT code, once with HSE06 and twice with dielectric-dependent PBE0, 6 runs (104 atoms): 273 to 577 s each on 16 vCPUs (AMD EPYC, Intel Xeon)."]}